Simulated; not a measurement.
{"material": "AlN with In on 8.33% of the cation sites, with the dopants in quasi-random arrangement 2, stress-free", "wanted": "its permittivity, stiffness and piezoelectric constants", "series": ["AlN with 4 In on cation sites, in a cell of 48 formula units, stress-free: the dopants' arrangement changes", "AlN with 4 X on cation sites, in a cell of 48 formula units, with the dopants in quasi-random arrangement 2, stress-free: the element X changes", "AlN with n In on cation sites, in a cell of 48 formula units, with the dopants in quasi-random arrangement 2, stress-free: the number n changes"], "method": "Plane-wave PAW DFT in our DFT code, at 0 K, in a neutral periodic cell of 48 formula units, Al44In4N48, with a smooth cutoff centred at 570 eV (510 in HSE06). Structures were searched with the learned potential PET-MAD, and relaxed on the forces of r²SCAN+rVV10. The cations are in one fixed quasi-random arrangement. The cell's a and c are relaxed, and it keeps its hexagonal shape. Values in r²SCAN, PBEsol, LDA and HSE06 are each relaxed again in that functional, on its own lattice. Gaps are between the last filled and the first empty level on four k-points that include Γ, after a search for lower electronic states. Optical permittivities and Born charges are by perturbation theory, on k-points that our DFT code refines. The ions' harmonic response, the stiffness and the Berry phases are by finite differences on the k-point (¼, ¼, ¼), and in HSE06 on those four points.", "definitions": "Permittivities are relative and at fixed strain, stiffnesses are at fixed field, and piezoelectric constants are the proper ones. All are those of one domain, with no part from moving walls, hopping defects or a change of phase. Axis 3 is c, from a cation to the anion that it bonds along c, and the tensors are averaged about it. d33f = e33/C33 and e31f = e31 − e33·C13/C33 are a clamped film's, kt² = e33²/(e33² + ε₀·ε33·C33), and the sound speed is the longitudinal one at open circuit. The effective polar frequency is that at which one vibration with all the Born charges' strength would give the ions' part of the permittivity. The shifts are means along axis 3, for a field or a strain along it, and linearity is tested only there. Coordinations are Hoppe's effective ones.", "known_errors": ["Mean errors of r²SCAN+rVV10 against measurements at room temperature, with marks that were set beforehand: undoped wurtzites' stiffness, 5% on 15 values (mark 10%); undoped wurtzites' piezoelectric constants, 17% on 6 values (mark 20%); undoped wurtzites' static permittivity, 8% on 5 values (mark 15%); AlScN's stiffness, 5% on 14 values (mark 10%) and 8% on 6 changes with doping (mark 50%); AlScN's piezoelectric constants e, 10% on 11 values (mark 20%) and 22% on 2 changes with doping (mark 50%); AlScN's piezoelectric constants d, 13% on 7 values (mark 30%); d33 in wurtzite alloys other than AlScN, 57% on 4 values (mark 30%), which misses; their gain in d33, 37% on 6 changes with doping (mark 50%); AlN alloys' coupling, 36% on 7 values (mark 30%) and 65% on 2 changes with doping (mark 50%), which misses; AlN alloys' sound speed, 6% on 5 values (mark 7%) and 20% on 3 changes with doping (mark 50%); AlN alloys' static permittivity, 19% on 8 values (mark 20%); wurtzites' optical permittivity, 12% on 11 values (mark 10%) and 37% on 5 changes with doping (mark 50%), which misses.", "For AlN and its alloys alone, the sizes were off by these amounts: static permittivity −35 to +15% (9 values); constants e −13 to +24% (14 values); constants d −22 to +28% (9 values); coupling −4 to +94% (7 values); stiffness −16 to +14% (19 values); optical permittivity −6 to −3% (3 values).", "Most alloys' measured values are films' or resonators', and laboratories differ by up to about half, so that error may not all be the method's. Strained films, GaN's piezoelectric constants and hosts other than AlN, GaN and ZnO weren't checked against measurements.", "Against denser k-meshes, in three alloys, the semilocal permittivities, stiffnesses and e33 moved by 0.2% at most, and the shears' e by under 2%.", "In 8 polar cells VASP, along our DFT code's patterns of shifts, differed on average by 12.6% in the ions' part of ε33, 1.2% in e33 and 0.3% in C33.", "In 12 nitride alloys, the standard deviation between two or three quasi-random arrangements was 0 to 8% in e33, 1 to 12% in d33f and 0 to 5% in ε33."], "phases": {"wurtzite": {"static_permittivity_33": {"r²SCAN+rVV10": 9.45, "r²SCAN": 9.48, "PBEsol": 10.11, "LDA": 9.82, "HSE06": 9.41}, "static_permittivity_11": {"r²SCAN+rVV10": 8.08, "r²SCAN": 8.1, "PBEsol": 8.6, "LDA": 8.38, "HSE06": 8.02}, "optical_permittivity_33": {"r²SCAN+rVV10": 4.58, "r²SCAN": 4.56, "PBEsol": 4.99, "LDA": 4.88, "HSE06": 4.48}, "optical_permittivity_11": {"r²SCAN+rVV10": 4.38, "r²SCAN": 4.37, "PBEsol": 4.76, "LDA": 4.66, "HSE06": 4.3}, "e33_C_per_m2": {"r²SCAN+rVV10": 1.44, "r²SCAN": 1.39, "PBEsol": 1.49, "LDA": 1.55, "HSE06": 1.45}, "e31_C_per_m2": {"r²SCAN+rVV10": -0.6, "r²SCAN": -0.57, "PBEsol": -0.63, "LDA": -0.65, "HSE06": -0.6}, "e15_C_per_m2": {"r²SCAN+rVV10": -0.34, "r²SCAN": -0.32, "PBEsol": -0.36, "LDA": -0.38, "HSE06": -0.34}, "d33_pm_per_V": {"r²SCAN+rVV10": 5.1, "r²SCAN": 4.9, "PBEsol": 5.9, "LDA": 5.8, "HSE06": 5.2}, "d31_pm_per_V": {"r²SCAN+rVV10": -2.2, "r²SCAN": -2.1, "PBEsol": -2.5, "LDA": -2.5, "HSE06": -2.2}, "d15_pm_per_V": {"r²SCAN+rVV10": -3.0, "r²SCAN": -2.8, "PBEsol": -3.5, "LDA": -3.6, "HSE06": -3.0}, "d33f_pm_per_V": {"r²SCAN+rVV10": 3.87, "r²SCAN": 3.75, "PBEsol": 4.32, "LDA": 4.28, "HSE06": 3.92}, "e31f_C_per_m2": {"r²SCAN+rVV10": -1.01, "r²SCAN": -0.97, "PBEsol": -1.08, "LDA": -1.13, "HSE06": -1.02}, "thickness_coupling_kt2_percent": {"r²SCAN+rVV10": 6.2, "r²SCAN": 5.9, "PBEsol": 6.7, "LDA": 7.1, "HSE06": 6.4}, "C33_GPa": {"r²SCAN+rVV10": 372, "r²SCAN": 371, "PBEsol": 345, "LDA": 362, "HSE06": 370}, "C11_GPa": {"r²SCAN+rVV10": 385, "r²SCAN": 384, "PBEsol": 358, "LDA": 375, "HSE06": 385}, "C12_GPa": {"r²SCAN+rVV10": 138, "r²SCAN": 135, "PBEsol": 133, "LDA": 140, "HSE06": 138}, "C13_GPa": {"r²SCAN+rVV10": 107, "r²SCAN": 104, "PBEsol": 105, "LDA": 111, "HSE06": 108}, "C44_GPa": {"r²SCAN+rVV10": 113, "r²SCAN": 113, "PBEsol": 103, "LDA": 107, "HSE06": 113}, "sound_speed_along_c_km_per_s": {"r²SCAN+rVV10": 10.31, "r²SCAN": 10.3, "PBEsol": 9.99, "LDA": 10.13, "HSE06": 10.29}, "gap_eV": {"r²SCAN+rVV10": 4.02, "r²SCAN": 4.03, "PBEsol": 3.37, "LDA": 3.61, "HSE06": 4.81}, "lattice_constants_A": {"r²SCAN+rVV10": [3.138, 5.038], "r²SCAN": [3.142, 5.045], "PBEsol": [3.146, 5.049], "LDA": [3.121, 5.009], "HSE06": [3.139, 5.033]}, "what_explains_them_in_r²SCAN+rVV10": {"c_over_a": 1.605, "mean_u": 0.381, "least_and_most_buckling_of_a_column_A": [0.49, 0.64], "volume_per_cation_site_A3": 21.48, "density_g_per_cm3": 3.734, "by_element": {"Al": {"coordination": 4.0, "bond_A": 1.895, "bader_charge_e": 2.5, "born_charge_11_33_e": [2.55, 2.69], "shift_against_N_pm_per_MV_per_cm": 0.21, "shift_against_N_pm_per_percent_of_strain": 0.88}, "In": {"coordination": 4.0, "bond_A": 2.103, "bader_charge_e": 1.55, "born_charge_11_33_e": [2.6, 2.8], "shift_against_N_pm_per_MV_per_cm": 0.27, "shift_against_N_pm_per_percent_of_strain": 1.67}, "N": {"coordination": 3.9, "bond_A": 1.903, "bader_charge_e": -2.42, "born_charge_11_33_e": [-2.55, -2.7]}}, "largest_shear_stress_that_the_held_shape_leaves_GPa": 0.2, "effective_polar_frequency_11_33_per_cm": [654, 604], "ions'_part_of_the_permittivity_33": {"linear": 4.87, "between fields of ±1 MV/cm": 4.87}, "with_the_ions_clamped": {"e33_C_per_m2": -0.48, "C33_GPa": 462}, "ions'_part_of_e33_C_per_m2": {"linear": 1.92, "between strains of ±0.5%": 1.92}}}}, "changes": {"from": "AlN with In on 8.33% of the cation sites, stress-free", "the wurtzite phase's static permittivity along c": {"r²SCAN+rVV10": -0.01, "r²SCAN": -0.02, "PBEsol": -0.01, "LDA": -0.01, "HSE06": -0.01, "methods_agree_on_the_sign": "too close to tell"}, "the wurtzite phase's e33, in C/m²": {"r²SCAN+rVV10": 0.0, "r²SCAN": 0.0, "PBEsol": 0.0, "LDA": 0.0, "HSE06": 0.0, "methods_agree_on_the_sign": "too close to tell"}, "the wurtzite phase's d33 with its plane clamped, in pm/V": {"r²SCAN+rVV10": 0.0, "r²SCAN": 0.0, "PBEsol": 0.0, "LDA": 0.01, "HSE06": 0.0, "methods_agree_on_the_sign": "too close to tell"}, "the wurtzite phase's thickness coupling kt², in %": {"r²SCAN+rVV10": 0.0, "r²SCAN": 0.0, "PBEsol": 0.0, "LDA": 0.0, "HSE06": 0.0, "methods_agree_on_the_sign": "too close to tell"}, "the wurtzite phase's C33, in GPa": {"r²SCAN+rVV10": 0, "r²SCAN": 0, "PBEsol": 0, "LDA": 0, "HSE06": 0, "methods_agree_on_the_sign": "too close to tell"}}, "r²SCAN+rVV10_structure_of_the_wurtzite_phase": {"cell_A": [[9.414, 0.0, 0.0], [0.0, 10.87, 0.0], [0.0, 0.0, 10.076]], "fractional_positions": {"Al": "0.9978 0.9999 0.9992; 0.1620 0.2469 0.9996; 0.0004 0.1662 0.2500; 0.1609 0.4158 0.2550; 0.9994 0.0003 0.4995; 0.1659 0.2483 0.4998; 0.0025 0.1667 0.7493; 0.1620 0.4141 0.7458; 0.9974 0.4994 0.9993; 0.1612 0.7551 0.0001; 0.0007 0.6666 0.2486; 0.1648 0.9178 0.2495; 0.9991 0.5014 0.4998; 0.1635 0.7523 0.5000; 0.0016 0.6672 0.7499; 0.1652 0.9180 0.7494; 0.3310 0.0039 0.9989; 0.5013 0.2447 0.0010; 0.3302 0.1627 0.2496; 0.3316 0.0004 0.5001; 0.4969 0.2482 0.5016; 0.3285 0.1665 0.7504; 0.5002 0.4175 0.7461; 0.3276 0.6715 0.2600; 0.4985 0.9179 0.2552; 0.3300 0.5005 0.5058; 0.5005 0.7503 0.5003; 0.3288 0.6701 0.7424; 0.4987 0.9163 0.7457; 0.6698 0.0005 0.0047; 0.8372 0.2508 0.0047; 0.6685 0.1626 0.2501; 0.8372 0.4186 0.2497; 0.6680 0.9970 0.4962; 0.8363 0.2518 0.4953; 0.8383 0.4190 0.7496; 0.6761 0.4975 0.9950; 0.8371 0.7488 0.9995; 0.6720 0.6690 0.2549; 0.8356 0.9156 0.2500; 0.6697 0.5003 0.5052; 0.8357 0.7500 0.4998; 0.6703 0.6658 0.7455; 0.8351 0.9122 0.7489", "In": "0.5031 0.4169 0.2530; 0.3288 0.4983 0.9951; 0.5032 0.7536 0.0010; 0.6697 0.1653 0.7501", "N": "0.9992 0.0010 0.1891; 0.1662 0.2503 0.1903; 0.0007 0.1656 0.4382; 0.1647 0.4154 0.4442; 0.9985 0.0004 0.6898; 0.1660 0.2480 0.6880; 0.9975 0.1638 0.9399; 0.1467 0.4055 0.9319; 0.0009 0.5003 0.1894; 0.1652 0.7529 0.1905; 0.0004 0.6667 0.4380; 0.1657 0.9178 0.4392; 0.0009 0.5034 0.6881; 0.1628 0.7537 0.6872; 0.0011 0.6662 0.9405; 0.1645 0.9202 0.9396; 0.3319 0.9974 0.1894; 0.4987 0.2331 0.1876; 0.3318 0.1660 0.4385; 0.5002 0.4177 0.4624; 0.3316 0.0003 0.6893; 0.4838 0.2545 0.6870; 0.3305 0.1692 0.9400; 0.5171 0.4074 0.9361; 0.3157 0.5097 0.2045; 0.4997 0.7491 0.2121; 0.3308 0.6677 0.4483; 0.4980 0.9177 0.4427; 0.3298 0.5010 0.6954; 0.5004 0.7485 0.6907; 0.3164 0.6788 0.9262; 0.5013 0.9371 0.9330; 0.6676 0.9955 0.1942; 0.8344 0.2511 0.1944; 0.6667 0.1666 0.4422; 0.8332 0.4186 0.4383; 0.6688 0.9825 0.6817; 0.8510 0.2590 0.6820; 0.6723 0.1661 0.9598; 0.8371 0.4131 0.9385; 0.6838 0.5097 0.1827; 0.8352 0.7512 0.1896; 0.6687 0.6661 0.4440; 0.8354 0.9155 0.4384; 0.6699 0.4989 0.6920; 0.8369 0.7481 0.6882; 0.6835 0.6593 0.9318; 0.8326 0.9149 0.9400"}}, "run_times": ["one phase's search with PET-MAD, and its r²SCAN+rVV10 relaxations in our DFT code, 2 runs (96 atoms): 144 to 159 s each on 8 vCPUs (AMD EPYC).", "r²SCAN+rVV10 relaxations and responses to fields and strains, for 1 phase, in our DFT code (96 atoms): 47 s on one H200.", "the phases relaxed again in r²SCAN, in our DFT code, with steps from PET-MAD (96 atoms): 66 s on 8 vCPUs (AMD EPYC).", "r²SCAN relaxations and responses to fields and strains, for 1 phase, in our DFT code (96 atoms): 29 s on one H200.", "the phases relaxed again in PBEsol, in our DFT code, with steps from PET-MAD (96 atoms): 47 s on 8 vCPUs (AMD EPYC).", "PBEsol relaxations and responses to fields and strains, for 1 phase, in our DFT code (96 atoms): 29 s on one H200.", "the phases relaxed again in LDA, in our DFT code, with steps from PET-MAD (96 atoms): 57 s on 8 vCPUs (AMD EPYC).", "LDA relaxations and responses to fields and strains, for 1 phase, in our DFT code (96 atoms): 24 s on one H200.", "HSE06 relaxations and responses to fields and strains, for 1 phase, in our DFT code (96 atoms): 94 s on one H200."]}